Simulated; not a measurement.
{"property": "how strain changes a point defect's energies", "host": "B20 CoSi", "formula": "CoSi", "defect": "Si on a site of Co", "symbol": "Si_Co", "method": "Plane-wave PAW DFT, in a supercell of 128 sites with 4×4×4 k-points, Methfessel–Paxton smearing of 0.2 eV and the defect's own symmetry, at 0 K and without vibrations, dispersion or spin–orbit coupling. It started on that site and was rattled and relaxed, and no other site was searched. PBEsol relaxed the atoms to 0.005 eV/Å without strain, and to 0.01 at each strain of the series. r²SCAN and RPBE each moved the atoms again, without strain. Each method has its own lattice and elastic constants, and its cutoff's middle is 390 eV in PBEsol, 570 eV in r²SCAN and 390 eV in RPBE. Each relaxed cell was searched for lower electronic states of that symmetry. A strained one starts from the unstrained structure and magnetic order, so another form may come lower under strain. Dipoles come from the stress less the perfect supercell's, averaged over the defect's own symmetry.", "known_error": "On about 4×4×4 k-points the main method (PBEsol, or RPBE in Fe, Co and Ni) missed 63 measured volumes of solutes and vacancies in elemental metals by just over 25% of their mean size on average, with every clear sign right, which narrowly fails a mark that was set beforehand. It was worst in iron and for both vacancies that were checked, whose contractions came out about twice the measured ones. No compound was checked. The series' departures from straight lines depend on the k-mesh, and are unsure.", "definitions": "Strain and stress are positive in tension. The conventional cell's a lies along x and its b in the plane of x and y, and tensors are listed as xx, yy, zz, yz, xz and xy. The elastic dipole is minus the formation energy's slope in the strain, with the atoms' chemical potentials fixed. The relaxation volume is that energy's slope in the pressure, where 1 Å³ is 6.24 meV/GPa. It's the crystal's change of volume at a fixed number of sites. An atom's listed neighbours are only its nearest, and may leave out bonds that are over about a tenth longer. Under biaxial strain the crystal is a film on the named plane with a free face, and under uniaxial stress a bar along the named direction with free sides, both by linear elasticity.", "notes": [], "host_crystal": {"space_group": "P2_13", "a_b_c_Å": {"PBEsol": [4.385, 4.385, 4.385], "r²SCAN": [4.382, 4.382, 4.382], "RPBE": [4.458, 4.458, 4.458]}, "volume_per_atom_Å3": {"PBEsol": 10.54, "r²SCAN": 10.52, "RPBE": 11.08}, "bulk_modulus_GPa": {"PBEsol": 241, "r²SCAN": 246, "RPBE": 208}, "elastic_constants_in_PBEsol_GPa": {"C11": 406, "C12": 159, "C44": 131}}, "structure_in_PBEsol": {"point_group_within_0.04_Å": "3", "in_words": "One Si has 7 Si at 2.43 to 2.55 Å and 6 Co at 2.53 to 2.61 Å, and lies on a site of Co, which in the perfect crystal has 7 neighbours at a mean 2.35 Å.", "nearest_atoms_Å": ["Si 0.00 0.00 0.00", "Si -1.41 -1.41 -1.41", "Si 0.03 0.89 -2.31", "Si 0.89 -2.31 0.03", "Si -2.31 0.03 0.89", "Co 2.04 0.87 -1.21", "Co 0.87 -1.21 2.04", "Co -1.21 2.04 0.87", "Si 2.38 0.03 0.92", "Si 0.03 0.92 2.38", "Si 0.92 2.38 0.03", "Co 0.85 -1.27 -2.11", "Co -2.11 0.85 -1.27", "Co -1.27 -2.11 0.85"]}, "Bader_charges_and_volumes_in_PBEsol": "Si +0.27 e and 11.1 Å³; the perfect host's Co -0.54 e and 11.1 Å³; the perfect host's Si +0.54 e and 10.0 Å³", "elastic_dipole_eV": {"PBEsol": [8.6, 8.6, 8.6, 0.9, 0.9, 0.9], "r²SCAN": [8.6, 8.6, 8.6, 0.9, 0.9, 0.9], "RPBE": [7.5, 7.5, 7.5, 0.9, 0.9, 0.9]}, "relaxation_volume_Å3": {"PBEsol": 5.7, "r²SCAN": 5.6, "RPBE": 5.8}, "slopes_of_the_formation_energy": {"meV_per_%_of_biaxial_strain": {"(0 0 1)": {"PBEsol": -104, "r²SCAN": -106, "RPBE": -91}}, "meV_per_%_of_strain_under_uniaxial_stress": {"[1 0 0]": {"PBEsol": -37, "r²SCAN": -38, "RPBE": -33}}}, "agreement_of_the_methods": "Each of the defect's volumes and slopes has 3 methods. Of the 3 that aren't close to zero, they agree on every sign, and their range is a median 14% of the largest size.", "series_in_PBEsol": {"hydrostatic_pressure": {"volume_change_%": [-1.5, 0.0, 1.5], "pressure_GPa": [3.76, 0.0, -3.48], "defect": {"change_in_formation_energy_meV": [130, 0, -127], "mean_distance_from_Si_to_its_7_nearest_Si_Å": [2.489, 2.504, 2.519]}}, "biaxial_strain_on_(0 0 1)": {"strain_%": [-2.0, -1.0, 0.0, 1.0, 2.0], "stress_GPa": [-9.63, -4.6, 0.0, 4.21, 8.05], "volume_change_per_unit_strain": 1.22, "defect": {"change_in_formation_energy_meV": [194, 101, 0, -107, -217], "mean_distance_from_Si_to_its_7_nearest_Si_Å": [2.48, 2.492, 2.504, 2.516, 2.528]}}, "uniaxial_stress_along_[1 0 0]": {"strain_%": [-1.0, 0.0, 1.0], "stress_GPa": [-3.31, 0.0, 3.02], "volume_change_per_unit_strain": 0.44, "defect": {"change_in_formation_energy_meV": [36, 0, -39], "mean_distance_from_Si_to_its_7_nearest_Si_Å": [2.5, 2.504, 2.508]}}}, "run_times": ["PBEsol relaxation, in the DFT code (128 atoms): 21 s on 32 vCPUs (AMD EPYC).", "PBEsol relaxation and search for lower states of the perfect supercell, in the DFT code (128 atoms): 75 s on 32 vCPUs (AMD EPYC).", "PBEsol relaxation and search for lower states, in the DFT code (128 atoms): 149 s on 32 vCPUs (AMD EPYC).", "PBEsol relaxations and searches for lower states under strain of the perfect supercell, in the DFT code, 3 runs (128 atoms): 165 to 366 s each on 32 vCPUs (AMD EPYC).", "PBEsol relaxations and searches for lower states under strain, in the DFT code, 3 runs (128 atoms): 302 to 1,345 s each on 32 vCPUs (AMD EPYC).", "r²SCAN relaxation and search for lower states of the perfect supercell, in the DFT code (128 atoms): 139 s on 32 vCPUs (AMD EPYC).", "r²SCAN relaxation and search for lower states, in the DFT code (128 atoms): 482 s on 32 vCPUs (AMD EPYC).", "RPBE relaxation and search for lower states of the perfect supercell, in the DFT code (128 atoms): 73 s on 32 vCPUs (AMD EPYC).", "RPBE relaxation and search for lower states, in the DFT code (128 atoms): 170 s on 32 vCPUs (AMD EPYC)."]}